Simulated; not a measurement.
{"formula": "Hf6AuSb2", "space_group": "P-62m", "property": "orbital make-up of the electronic states", "method": {"name": "r²SCAN, with Löwdin's projections of the states", "program": "our DFT code", "known_error": "In our tests on 61 crystals, our DFT code and VASP agreed within 0.05 eV on a centre and 1 point on a share nine times in ten, but another choice of orbitals often changes a share by 10 to 60% of itself, and typically moves a centre by 0.1 eV, or by 0.3 for an early metal's d and 0.7 for a metal's p."}, "notes": ["Our DFT code projects the states on free atoms' orbitals, made orthogonal by Löwdin's method, and our own script averages over energy, so counts and shares are approximate.", "A shell's centre is the mean energy of the middle 80% of its filled states, over all its element's atoms, and its marks are the means around their 10% and 90% points. Its count includes its share of the bonds, so a formally empty shell has one too.", "Energies are from the Fermi level, and states are counted down to −12 eV, or −17 for Hf 5d, Sb 5s and Sb 5p. A shell may have gaps between its marks, so its centre is a mean and needn't be a level. Weight in a distant band can pull a mark far out, and the centre too.", "Densities of states are of both spins, and are converged to about 5%, except beside narrow peaks and in dips. Those at the Fermi level are averaged over about 0.1 eV, so beside a steep edge they take in its tail.", "The rest of the states lies in shells that aren't named, such as most elements' outer s, or in no orbital, as between the atoms. Most metals' empty p shells aren't projected on, so their neighbours' counts and shares take in part of that weight.", "These states are calculated without spin–orbit coupling, which would split Au 5d, Hf 5d and Sb 5p."], "structure": {"cell": {"a": 7.72, "c": 3.736}, "sites": [["Hf", "3f", 0.4042, 0, 0], ["Hf", "3g", 0.7459, 0, 0.5], ["Au", "1a", 0, 0, 0], ["Sb", "2d", "1/3", "2/3", 0.5]], "relaxed_in": "r²SCAN", "starting_structure": "a calculated one from the Alexandria database"}, "values": {"filled_shells": {"Hf 5d": {"electrons_per_atom": 3.2, "centre_eV": -2.03, "lower_mark_eV": -6.0, "upper_mark_eV": -0.4}, "Au 5d": {"electrons_per_atom": 9.3, "centre_eV": -6.18, "lower_mark_eV": -6.5, "upper_mark_eV": -5.3}, "Sb 5s": {"electrons_per_atom": 1.4, "centre_eV": -10.66, "lower_mark_eV": -11.4, "upper_mark_eV": -7.8}, "Sb 5p": {"electrons_per_atom": 3.6, "centre_eV": -4.03, "lower_mark_eV": -5.8, "upper_mark_eV": -1.8}}, "states_at_the_fermi_level_per_eV_per_atom": 0.55, "mean_states_per_eV_per_atom_in_ranges_from_the_fermi_level": {"−1.5 to 0 eV": 0.87, "−0.3 to 0 eV": 0.58, "0 to 0.3 eV": 0.47, "0 to 1.5 eV": 0.69}, "shares_at_the_fermi_level_percent": {"Hf 5d": 88, "Sb 5p": 3, "Au 5d": 2, "the rest": 7}, "states_at_the_fermi_level_per_eV_per_atom_of_its_element": {"Hf 5d": 0.72, "Au 5d": 0.12, "Sb 5s": 0.007, "Sb 5p": 0.062}}, "ground_state": {"method": "r²SCAN", "program": "our DFT code", "energy_above_hull_meV_per_atom": 0, "magnetic_order": "none"}, "notes_on_the_results": {"notes": ["Within 1.5 eV of the Fermi level the density of states, per eV and atom and averaged over about 0.1 eV, is highest (1.54) at −0.90 eV. It stays above half of that from −1.38 to −0.63 eV. Within 1.5 eV of the Fermi level it is lowest (0.36) at the lower end of that range."]}, "run_times": {"this_property": ["Our DFT code, r²SCAN single point with density of states (9 atoms, 360 k-points, 1,800-point k-mesh for the density of states): 41 s on 16 vCPUs (AMD EPYC)."]}}